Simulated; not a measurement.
{"formula": "CsAlP2Se4S3", "space_group": "C2", "property": "refractive index and optical absorption", "method": {"name": "r²SCAN+rVV10 by independent particles, moved to HSE06's gap, without excitons, local fields, phonons or spin–orbit coupling", "program": "dft", "known_error": "In our tests on 54 crystals with direct gaps over 1.2 eV, it missed the refractive index measured below the gap by 3% on average, while Abbe numbers were about a quarter too high, and absorption near the edge was often only half the measured."}, "notes": ["Local fields, which are strong in a molecule or a molecular ion, would lower the index most along its bonds, and can halve the birefringence.", "The onsets share the error of HSE06's gap. In our tests on 150 semiconductors to which it gave 1 to 4 eV, HSE06 missed the measured gap by 0.3 eV on average, and was up to about 1 eV too narrow in ionic ones.", "The remaining notes are on the crystal's structure and ground state.", "The gap in r²SCAN+rVV10 is typically 20 to 30% too narrow, by our tests."], "values": {"refractive_index_at_long_wavelengths": 2.31, "electronic_permittivity": 5.34, "refractive_index_at_589_nm": 2.44, "refractive_index_at_589_nm_by_polarisation": {"at 21° from c": 2.3, "along b": 2.49, "at 13° from a": 2.54}, "birefringence_at_long_wavelengths": 0.177, "birefringence_at_589_nm": 0.241, "abbe_number": 12, "onset_of_direct_absorption_at_1_per_μm_eV": 3.13, "onset_above_band_gap_eV": 0.14, "onset_of_direct_absorption_at_10_per_μm_eV": 3.33, "direct_absorption_at_589_nm_per_μm": 0, "efficiency_of_an_ideal_solar_cell_0.5_μm_thick_by_direct_absorption_percent": 3.6}, "structure": {"cell": {"a": 8.774, "b": 9.972, "c": 6.819, "beta": 97.59}, "sites": [["Cs", "2a", 0, 0, 0], ["Al", "2b", 0, 0.5452, 0.5], ["P", "4c", 0.1984, 0.1932, 0.5709], ["Se", "4c", 0.1393, 0.3689, 0.735], ["Se", "4c", 0.1833, 0.7199, 0.6877], ["S", "2b", 0, 0.067, 0.5], ["S", "4c", 0.1645, 0.5687, 0.2471]], "relaxed_in": "r²SCAN+rVV10", "starting_structure": "a calculated one from the Open Quantum Materials Database"}, "ground_state": {"method": "r²SCAN+rVV10", "program": "dft", "energy_above_hull_meV_per_atom": 5, "magnetic_order": "none"}, "notes_on_the_results": {"notes": ["Every transition is moved up by 0.65 eV, which makes the least direct gap 2.99 eV, as in HSE06. That is also its band gap.", "The transition across r²SCAN+rVV10's least direct gap, at Γ, is weak: its Kane energy 2|p|²/m is 0.23 eV, as a mean over polarisations. The first transition at that point whose mean Kane energy is 1 eV or more lies 1.18 eV higher.", "Some polarisation reaches 1 per μm at 3.03 eV, and at 3.24 eV all of them do, a spread of 0.21 eV. The first polarisation lies at 12° from a and the last at 34° from c, 76° apart.", "Up to 10 eV, the mean ε₂, smoothed by 0.1 eV, has peaks of 6.4 at 5.7 eV and 7.9 at 8.4 eV.", "Sunlight (AM1.5G) offers 1.9 mA/cm² above the band gap of 2.99 eV, of which a film 500 nm thick on a mirror, with no reflection at its front, absorbs 1.5. With only the radiative loss of a perfect absorber with that gap, a film's efficiency would be 3.6%."]}, "run_times": {"this_property": ["HSE06 single point with band energies (11 atoms, 42 k-points, bands at 7 k-points): 44 s on 16 vCPUs (Intel Xeon).", "r²SCAN+rVV10 single point with independent-particle optics (11 atoms, 60 k-points, 30-point k-mesh for the optics, 106 bands, k·p interpolation between the k-points): 83 s on 4 vCPUs (Intel Xeon).", "r²SCAN+rVV10 single point with independent-particle optics (11 atoms, 60 k-points, 1 k-point for the optics, 21 empty bands): 48 s on 4 vCPUs (Intel Xeon).", "Together these used 20 vCPU-minutes."]}}